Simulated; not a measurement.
{"formula": "Ca2Pt2Ag", "space_group": "C2/c", "property": "optical response and colour of a metal", "method": {"name": "r²SCAN", "program": "dft", "known_error": "In our tests on 21 metals, its reflectance near 633 nm missed the measured one by 4 percentage points in the median, but by 19 to 28 in copper, TiN and AuAl₂, and in an earlier test by 38 in VN."}, "notes": ["The spectrum is that of independent particles, without local fields or spin–orbit coupling. The free electrons' damping isn't calculated, but taken as 0.1 eV. The transitions between bands are smeared by 0.1 eV, and their lifetimes, which would smooth peaks and dips, are left out.", "A reflectance is a flat surface's at normal incidence, and the colour is that of its mirror reflection in daylight. They and ε are means over polarisations. The film is free-standing and has that mean ε, and the sunlight is AM1.5G. The sphere is far smaller than the wavelength, and a value for a range is a mean over photon energy.", "r²SCAN puts the filled d bands of Ag too high, so any transitions from them begin too low, in a true metal by some tenths of an eV.", "The lowest plasmon is taken as the first energy at which ε₁ rises through zero with an ε₂ under 2, or under 5 if that zero is sharp. The strongest peak of energy loss can lie far higher. Over 8 eV ε₁ often grazes zero, so the plasmon can be many eV wide, and another zero could have counted. Its energy hasn't been tested against measurement."], "caution": "The crystal's structure or ground state is in some doubt; see the notes after the results.", "values": {"unscreened_plasma_energy_of_free_electrons_eV": 3.67, "least_unscreened_plasma_energy_over_polarisations_eV": 3.02, "polarisation_of_plasmon_and_onset": "in the direction in which the crystal conducts best", "lowest_plasmon_eV": 8.47, "interband_onset_eV": null, "reflectance_percent": {"450 nm": 45, "550 nm": 45, "633 nm": 45, "650 nm": 45}, "permittivity_at_633_nm": {"ε1": 2.0, "ε2": 13}, "interband_ε2": {"0.5 eV": 49, "0.75 eV": 34, "1 eV": 25, "1.25 eV": 16, "1.5 eV": 15, "2 eV": 13, "3 eV": 9.9, "5 eV": 6.7}, "colour_CIELAB": {"L*": 73, "a*": 0, "b*": 0, "C*": 0}, "sunlight_absorbed_by_an_opaque_piece_percent": 48, "daylight_through_a_10_nm_film_percent": 33, "width_of_hyperbolic_range_eV": 0.0, "absorption_of_a_small_sphere_in_water_um2_per_um3": {"400 to 700 nm": 19, "700 to 1350 nm": 8.4}, "mean_interband_ε2_from_800_to_2500_nm": 26}, "structure": {"cell": {"a": 9.836, "b": 5.504, "c": 8.263, "beta": 106.1}, "sites": [["Ca", "8f", 0.1507, 0.1472, 0.1514], ["Pt", "8f", 0.1329, 0.3618, 0.5044], ["Ag", "4e", 0, 0.6748, 0.25]], "relaxed_in": "r²SCAN", "starting_structure": "a calculated one from the Open Quantum Materials Database"}, "ground_state": {"method": "r²SCAN", "program": "dft", "energy_above_hull_meV_per_atom": 30, "magnetic_order": "none"}, "notes_on_the_results": {"notes": ["The free electrons' plasma energy is 3.67 eV (4.1 at 11° from a, 3.8 along b and 3.0 at 27° from c). The plasmon is given for light polarised in the direction in which the crystal conducts best. With the transitions between bands, the lowest plasmon lies at 8.47 eV, where that polarisation's ε₁ rises through zero and ε₂, with the free electrons' part, is 1.9.", "For light polarised in the direction in which the crystal conducts best, the ε₂ of the transitions between bands is already over 1 at 0.3 eV, the lowest energy that is looked at, so no onset is given. A clear window, in which it stays under 1 just above the plasmon, is looked for only where the plasmon lies under 5 eV.", "At 633 nm, by axis, ε is −1.4 + 14i at 18° from a, 1.9 + 12i along b and 5.4 + 14i at 34° from c. Depending on the polarisation, the reflectance runs from 42 to 50%, a contrast of 7 points by the unrounded values.", "The absorption of a small sphere of it in water has no strong, clear peak between 0.5 and 5 eV, but rises to 84 μm² per μm³ by 5 eV. The sphere's plasmon needs ε₁ near −3.5 and a small ε₂.", "From 1.20 eV to 4.93 eV, ε₁ is negative for one polarisation and positive for another, and that is the widest of several such stretches. But to count as hyperbolic it has to be larger in size than ε₂ in both, and no such range is 0.05 eV wide. Within that stretch it comes nearest at 2.80 eV, where ε is −4.4 + 12i at 27° from c and 3.2 + 8.8i along b.", "The remaining notes are on the crystal's structure and ground state.", "The crystal lies 30 meV per atom above another structure of this formula, one built by analogy with a form of Ca₂Pd₂Ag, in space group Immm."]}, "run_times": {"this_property": ["r²SCAN single point with independent-particle optics (10 atoms, 300 k-points, 178 bands, k·p interpolation between the k-points): 84 s on 16 vCPUs (Intel Xeon)."]}}